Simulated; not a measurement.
{"formula": "TiTa3Nb", "space_group": "C2/m", "property": "plasma frequency and Fermi velocity", "method": {"name": "r²SCAN", "program": "The DFT code and BoltzTraP2 26.3.1", "known_error": "In our tests on 28 metals, its plasma frequencies missed the measured ones by 13% in the median and were mostly too high, most of all in the magnets Fe and FeSn, at 1.7 and 2.6 times the measured."}, "notes": ["BoltzTraP2 interpolated the bands from 15425 irreducible k-points. The sums over the Fermi surface are at 300 K, without spin–orbit coupling. The plasma frequency is Drude's, unscreened. All electrons are taken to have one mean free path λ, which isn't calculated. Correlations that make electrons heavier are left out.", "These are the figures of the magnetic order that is given, and can change much with that order."], "caution": "The crystal's structure or ground state is in some doubt; see the notes after the results.", "structure": {"cell": {"a": 13.553, "b": 4.634, "c": 5.729, "beta": 97.81}, "sites": [["Ti", "4i", 0.0983, 0, 0.4551], ["Ta", "4i", 0.101, 0, 0.9513], ["Ta", "4i", 0.2986, 0, 0.3449], ["Ta", "4i", 0.4989, 0, 0.2534], ["Nb", "4i", 0.3009, 0, 0.8403]], "relaxed_in": "r²SCAN", "starting_structure": "a calculated one from the Alexandria database"}, "values": {"plasma_frequency_eV": 4.93, "rms_fermi_velocity_1e5_m_per_s": 3.52, "resistivity_times_mean_free_path_1e-16_ohm_m2": 7.89, "lowest_plasma_frequency_eV": 4.77, "highest_plasma_frequency_eV": 5.13, "resistivity_times_mean_free_path_along_best_axis_1e-16_ohm_m2": 7.45, "resistivity_times_mean_free_path_along_worst_axis_1e-16_ohm_m2": 8.15, "spin_polarisation_of_current_percent": 13}, "ground_state": {"method": "r²SCAN", "program": "dft", "energy_above_hull_meV_per_atom": 39, "magnetic_order": "ferromagnetic", "kind_of_order_is_decided_in_this_method": false}, "notes_on_the_results": {"notes": ["The plasma frequency is 5.13 eV at 32° from the normal to the ab plane, 4.88 at 11° from [10−1] and 4.77 along b, with a root mean square of 4.93.", "The resistivity times λ is 7.45 × 10⁻¹⁶ Ω m² at 30° from [101], 8.11 at 15° from [10−1] and 8.15 along b, with a harmonic mean of 7.89.", "The mean plasma frequency is 3.71 eV for the majority spin and 3.25 eV for the minority spin, which add in squares. In these sums the two spins have 0.72 and 0.62 states per eV and atom, with root-mean-square velocities of 3.62 and 3.41 × 10⁵ m/s. With one relaxation time, the current's spin polarisation is 13%, in favour of the majority spin.", "The remaining notes are on the crystal's structure and ground state.", "The magnetic order is undecided, since the lowest states are too close to rank with confidence. DFT often gives a metal weak moments that the real one lacks, so this one's may not be real.", "Spin–orbit coupling takes the ground state's largest spin moment from 0.20 to 0.10 μB."]}, "run_times": {"this_property": ["r²SCAN single point with band energies, 46 runs (10 atoms, 576 k-points, spin-polarised): from 42 s (bands at 119 k-points) to 94 s (bands at 701 k-points) on 16 vCPUs, summing to 44 min.", "BoltzTraP2, band interpolation and Boltzmann transport, 4 runs (10 atoms, 22 bands): from 6 s (119 irreducible k-points) to 44 s (2,482 irreducible k-points) on 4 vCPUs (AMD EPYC), summing to 69 s.", "BoltzTraP2, band interpolation and Boltzmann transport, 2 runs (10 atoms, 22 bands): 3.3 min (7,547 irreducible k-points) and 15 min (15,425 irreducible k-points) on 32 vCPUs (AMD EPYC).", "Together these used 22 vCPU-hours."]}}